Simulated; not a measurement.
{"film": "amorphous LaAlO₃", "guest": "Al", "charge": "+1", "method": "Plane-wave PAW DFT in our DFT code, at Γ, in fixed periodic cells with one added atom of the guest. Many starts were proposed by a learned potential, and r²SCAN found every structure here, with a cutoff of 330 eV, coarse grids and a held total spin. Energies are single points at those structures, with a free spin and the program's search for lower electronic states, in r²SCAN, r²SCAN+rVV10 and PBEsol at 570 eV, and in HSE06 and DD-PBE0 at 510 eV. (The cutoffs are smooth, and the program's warnings quote their upper ends, 10% higher.) Another method may prefer another site, spin or path than r²SCAN's. DD-PBE0 is PBE0 with 1/ε∞ of exact exchange, here 0.29. A full shell with a wide gap was tested for a magnetic state only in r²SCAN. There is no spin–orbit coupling, and no thermal or zero-point term. A cell's highest filled and lowest empty Kohn–Sham levels are given where they lie at the guest, shifted for its images, which can put them outside the gap.", "cells": "The film is modelled by 6 periodic cells, with no surface, which were chosen from 8 for a low energy and a wide gap. First the learned potential PET-MAD-S 1.6 quenched them from the melt at a median rate of about 60 K/ps, with springs to keep hot anions from pairing. r²SCAN, in an earlier build of our DFT code, then aged each by keeping whichever of over 100 local disturbances lowered it, and r²SCAN+rVV10 relaxed it to zero stress. This record uses 2 of them.", "check_against_measurements": "This film and charge haven't been checked. In the method's main check, which it missed, singly charged ions' barriers in SiO₂ and As₂Se₃ were about a quarter too low. Six looser comparisons were from 56% too low to 31% too high, and four disputed or doubtful measurements were missed by factors of 2 to 9.", "known_errors": "Cells' barriers scatter by a median 21% of their mean. A missed chain leaves a barrier too high, and a missed site too low. Searched twice as hard from another seed, 11 barriers under 2.8 eV moved by a mean of 7% (37% at worst). Higher ones are usually too high: 11 moved by a mean of 12% (39% at worst), mostly downwards. The RPA, at r²SCAN's structures, differed from 113 full shells' barriers by a mean of 4%, and VASP's r²SCAN from 14 barriers by 1%. In cells four times as large, 9 barriers at charge +1 moved by a mean of 1.4%, and 3 other saddles weren't found again. Real films have rarer and deeper traps, and other defects, than a few small cells do.", "film_alone": {"atoms_in_a_cell": {"Al": 21, "La": 21, "O": 63}, "density_g_per_cm3": 4.99, "r²SCAN_permittivity_at_Γ_as_a_median_of_three_cells": {"static": 16.14, "optical": 3.48}, "gap_at_Γ_eV": {"r²SCAN": 4.15, "r²SCAN+rVV10": 4.06, "PBEsol": 3.61, "HSE06": 5.2, "DD-PBE0": 6.3}}, "definitions": "A cell's barrier is the highest top on the lowest chain of hops found that takes the guest from its lowest site to a site at least 10 Å away, and counts from the lowest site. The search, in r²SCAN, pulled the guest from the low sites in many directions, ran elastic bands between some of them, converged the saddles that mattered, and relaxed to both sides of each. The other methods were run only at the first site and r²SCAN's one or two highest tops, so they can miss their own highest. It's that atom's own barrier, with no field and no other defect. The charge is the whole cell's, and the barrier has no correction for its images. The film's strain energy is that of its atoms as they stand, with the guest taken away, over the untouched film. Its lasting change compares the last site with the first, each emptied and relaxed. Two of the film's atoms count as bonded up to 0.33 Å over their covalent radii's sum, unless both are Si, Ge, B or P and they share two or more N, O or C neighbours. A bond is listed as broken or made only if their distance also changes by over 0.5 Å, and a metal's contacts with metals, Si or Ge aren't listed.", "this_charge's_mean_energy_over_the_stablest_at_mid-gap_eV": {"r²SCAN": 3.06, "HSE06": 3.54}, "mean_barrier_eV": {"r²SCAN": 3.25, "r²SCAN+rVV10": 3.26, "PBEsol": 2.76, "HSE06": 3.12, "DD-PBE0": 3.18}, "methods_spread_percent_of_r²SCAN's": 15, "methods_agree_on_the_cells'_order": true, "rates": {"about": "log₁₀ of the rate a second of such a move, from each method's mean barrier, with an assumed prefactor of 10¹³ a second, no field, and the film and the charge unchanged. An error of 0.2 eV is 1.5 powers of ten at 400 °C.", "100 °C": {"r²SCAN": -30.9, "r²SCAN+rVV10": -31.0, "PBEsol": -24.3, "HSE06": -29.1, "DD-PBE0": -29.9, "r²SCAN's_slowest_and_fastest_cells": [-33.8, -28.0]}, "400 °C": {"r²SCAN": -11.3, "r²SCAN+rVV10": -11.4, "PBEsol": -7.7, "HSE06": -10.4, "DD-PBE0": -10.8, "r²SCAN's_slowest_and_fastest_cells": [-12.9, -9.7]}}, "by_cell": {"cell 1": {"search": "15 paths that a learned potential proposed, 475 pulls and 21 bands met 293 sites and 74 converged saddles, in 23,547 force calls, of which the last 4,817 gained little or nothing. It had gone on from a lower site that was found after it first ended.", "barrier_eV": {"r²SCAN": 3.03, "r²SCAN+rVV10": 3.03, "PBEsol": 2.49, "HSE06": 3.0, "DD-PBE0": 3.06, "RPA on r²SCAN's orbitals, at Γ only, with a screening cutoff of 400 eV": 3.28}, "r²SCAN": {"lowest_site": {"film's_bonds_changed": {"broken": {"Al–O": 1, "La–O": 8}, "made": {"La–O": 12}}, "neighbours_Å": "O 1.77, O 1.80, La 3.48", "guest's_Bader_charge_e": 1.21, "cell's_moment_μB": 0, "highest_filled_level": {"over_the_film's_valence_edge_eV": 1.82, "share_on_the_guest": 0.49}, "film's_strain_energy_eV": 2.73, "atoms_within_3.6_Å_of_the_guest_xyz": "O -0.86 -1.20 -0.99; O -0.21 -0.36 1.75; Al 1.42 -0.89 2.18; O 1.92 -1.82 0.81; O -1.32 1.68 -2.27; O -1.24 2.57 1.34; O 2.43 0.55 2.07; O -3.22 0.50 -0.09; Al -1.80 -2.65 -0.66; La 0.64 -0.93 -3.12; La 3.38 -0.11 -0.24; La 0.92 2.88 1.72; O 1.77 1.59 -2.70"}, "highest_top": {"distance_from_the_lowest_site_Å": 3.7, "film's_bonds_changed_since_then": {"broken": {"Al–O": 1, "La–O": 13}, "made": {"Al–O": 1, "La–O": 11}}, "neighbours_Å": "O 1.78, O 1.82, O 1.84, Al 2.51", "guest's_Bader_charge_e": 1.33, "cell's_moment_μB": 0, "highest_filled_level": {"over_the_film's_valence_edge_eV": 2.32, "share_on_the_guest": 0.32}, "film's_strain_energy_eV": 5.95, "atoms_within_3.6_Å_of_the_guest_xyz": "O 1.21 0.16 1.29; O 0.28 1.15 -1.38; O 0.58 -1.48 -0.93; Al -0.48 -1.51 1.94; La 2.47 1.50 -0.28; La -1.23 -0.36 -2.63; O -1.97 -1.93 1.08; La 0.25 1.80 2.69; Al 2.27 -1.90 -1.46; O 0.49 3.24 0.79; O -2.75 1.28 -1.68; La -1.04 3.20 -1.19"}, "hops": [{"top_eV": 1.8, "neighbours_at_the_top_Å": "O 1.74, O 1.74, Al 2.80", "next_site_eV": 0.44, "neighbours_there_Å": "O 1.71, O 1.80, O 1.92, Al 2.59", "guest_moves_Å": 1.0, "film's_largest_move_Å": 2.2, "lesser_sites_passed": 4}, {"top_eV": 1.62, "neighbours_at_the_top_Å": "O 1.71, O 1.82, O 1.90, Al 2.53", "next_site_eV": 0.11, "neighbours_there_Å": "O 1.75, O 1.79, O 1.84, Al 2.53", "guest_moves_Å": 1.0, "film's_largest_move_Å": 3.0, "lesser_sites_passed": 1}, {"top_eV": 3.03, "neighbours_at_the_top_Å": "O 1.78, O 1.82, O 1.84, Al 2.51", "next_site_eV": 0.82, "neighbours_there_Å": "O 1.85, O 1.86, O 1.88, La 3.26", "guest_moves_Å": 4.3, "film's_largest_move_Å": 1.9, "lesser_sites_passed": 5}, {"top_eV": 2.62, "neighbours_at_the_top_Å": "O 1.72, O 1.80, La 2.95", "next_site_eV": 0.94, "neighbours_there_Å": "O 1.77, O 1.83, O 1.91", "guest_moves_Å": 4.2, "film's_largest_move_Å": 0.8, "lesser_sites_passed": 5}, {"top_eV": 2.55, "neighbours_at_the_top_Å": "O 1.85, O 2.05, O 2.39, La 2.98", "next_site_eV": 1.71, "neighbours_there_Å": "O 1.82, O 1.90, La 3.20", "guest_moves_Å": 1.9, "film's_largest_move_Å": 0.8}, {"top_eV": 2.45, "neighbours_at_the_top_Å": "O 1.82, O 1.99, La 3.26, La 3.48", "next_site_eV": 1.41, "neighbours_there_Å": "O 1.79, O 1.82, O 1.92, Al 2.68", "guest_moves_Å": 3.7, "film's_largest_move_Å": 0.9, "lesser_sites_passed": 4}], "film's_bonds_changed_at_the_end": {"broken": {"Al–O": 2, "La–O": 14}, "made": {"Al–O": 2, "La–O": 13}}, "lasting_change_in_the_film_eV": -0.25}}, "cell 2": {"search": "6 paths that a learned potential proposed, 270 pulls and 4 bands met 185 sites and 27 converged saddles, in 12,854 force calls, of which the last 4,646 gained little or nothing.", "barrier_eV": {"r²SCAN": 3.46, "r²SCAN+rVV10": 3.49, "PBEsol": 3.03, "HSE06": 3.25, "DD-PBE0": 3.29}, "r²SCAN": {"lowest_site": {"film's_bonds_changed": {"broken": {"Al–O": 1, "La–O": 6}, "made": {"Al–O": 1, "La–O": 8}}, "neighbours_Å": "O 1.74, O 1.81, O 1.82, Al 2.60", "cell's_moment_μB": 0, "highest_filled_level": {"over_the_film's_valence_edge_eV": 1.21, "share_on_the_guest": 0.27}, "film's_strain_energy_eV": 6.37, "atoms_within_3.6_Å_of_the_guest_xyz": "O -0.50 -1.51 0.69; O -1.28 1.09 0.67; O 1.66 0.64 0.39; Al -0.04 -0.72 -2.50; Al 2.69 -0.58 1.22; Al -1.34 1.17 2.44; O 0.30 -2.39 -1.97; La -2.03 2.01 -1.47; O 1.76 -1.43 2.44; La 2.42 1.39 -1.96; La -2.77 -1.93 1.02; O 0.02 2.20 2.77"}, "highest_top": {"distance_from_the_lowest_site_Å": 9.4, "film's_bonds_changed_since_then": {"broken": {"Al–O": 3, "La–O": 13}, "made": {"Al–O": 4, "La–O": 8}}, "neighbours_Å": "O 1.82, O 2.01, O 2.11, La 3.28, La 3.34", "guest's_Bader_charge_e": 1.21, "cell's_moment_μB": 0, "highest_filled_level": {"over_the_film's_valence_edge_eV": 1.37, "share_on_the_guest": 0.49}, "film's_strain_energy_eV": 5.16, "atoms_within_3.6_Å_of_the_guest_xyz": "O -0.77 1.64 0.14; O 1.81 0.86 -0.12; O -0.42 -0.25 2.05; Al -0.63 1.51 1.92; La 0.28 1.86 -2.24; Al 2.35 1.91 1.17; O 0.88 2.32 2.11; La -0.93 -2.97 1.05; O -3.02 0.34 -1.25; La 0.62 -2.02 -2.59; O 1.76 0.07 -2.90; O 2.39 -1.47 2.04; O -1.88 -1.98 -2.26; Al -2.32 -0.34 -2.67; O -0.79 0.09 -3.51"}, "hops": [{"top_eV": 2.07, "neighbours_at_the_top_Å": "O 1.80, O 1.81, O 1.85", "next_site_eV": 0.12, "neighbours_there_Å": "O 1.76, O 1.86, O 1.89, La 3.31", "guest_moves_Å": 0.3, "film's_largest_move_Å": 2.8}, {"top_eV": 1.91, "neighbours_at_the_top_Å": "O 1.79, O 1.87, O 2.01, O 2.46, La 2.99", "next_site_eV": 0.76, "neighbours_there_Å": "O 1.77, O 1.78, O 1.80", "guest_moves_Å": 1.7, "film's_largest_move_Å": 1.1, "lesser_sites_passed": 1}, {"top_eV": 2.57, "neighbours_at_the_top_Å": "O 1.73, O 1.82, La 2.88", "next_site_eV": 1.42, "neighbours_there_Å": "O 1.80, O 1.82, O 1.82, Al 2.65, La 2.84", "guest_moves_Å": 4.5, "film's_largest_move_Å": 1.2, "lesser_sites_passed": 5}, {"top_eV": 2.96, "neighbours_at_the_top_Å": "O 1.78, O 1.86, O 2.39, Al 2.61", "next_site_eV": 0.89, "neighbours_there_Å": "O 1.85, O 1.87, O 1.89, O 1.93, La 3.87", "guest_moves_Å": 3.4, "film's_largest_move_Å": 1.4, "lesser_sites_passed": 5}, {"top_eV": 3.31, "top_is": "the highest point of a pull or a band, as no saddle converged", "neighbours_at_the_top_Å": "O 1.76, O 1.90, O 1.90, Al 2.73, La 3.26", "next_site_eV": 1.65, "neighbours_there_Å": "O 1.81, O 1.82, O 2.00, La 3.25, La 3.53", "guest_moves_Å": 4.2, "film's_largest_move_Å": 3.0, "lesser_sites_passed": 5}, {"top_eV": 3.46, "top_is": "the highest point of a pull or a band, as no saddle converged", "neighbours_at_the_top_Å": "O 1.82, O 2.01, O 2.11, La 3.28, La 3.34", "next_site_eV": 1.75, "neighbours_there_Å": "O 1.76, O 1.77, La 3.20", "guest_moves_Å": 2.7, "film's_largest_move_Å": 1.3}], "film's_bonds_changed_at_the_end": {"broken": {"Al–O": 3, "La–O": 12}, "made": {"Al–O": 3, "La–O": 9}}, "lasting_change_in_the_film_eV": -0.6}}}, "doubts": ["Some of these results are doubtful; see the notes after them."], "notes_on_the_results": {"doubts": ["The highest top in cell 2 is the highest point of a pull or a band, as no saddle converged, so it's rough, and more often too high than too low."]}, "run_times": ["further relaxations at one charge, in r²SCAN at the searches' cutoff, in our DFT code, 2 runs (106 atoms): 2,102 to 2,117 s each on 8 vCPUs (AMD EPYC).", "a stretch of the search for hops, in r²SCAN at the searches' cutoff, in our DFT code, 11 runs (106 atoms): 955 to 7,950 s each on 8 vCPUs (AMD EPYC, Intel Xeon).", "searches for saddles and their ends with a learned potential, and not DFT, 6 runs (106 atoms): 276 to 542 s each on one shared H100.", "saddles from proposed paths, in r²SCAN at the searches' cutoff, in our DFT code, 2 runs (106 atoms): 5,729 to 7,011 s each on 8 vCPUs (AMD EPYC).", "bands that could complete a lower chain, in r²SCAN at the searches' cutoff, in our DFT code, 3 runs (106 atoms): 29 to 56 s each on one H100.", "a stretch of the search for hops, in r²SCAN at the searches' cutoff, in our DFT code, 3 runs (106 atoms): 345 to 499 s each on one H100.", "relaxations of the film with the guest taken out, in r²SCAN at the searches' cutoff, in our DFT code, 3 runs (105 atoms): 414 to 804 s each on 4 vCPUs (AMD EPYC, AMD EPYC 9755).", "single points in r²SCAN, with the search for lower states, in our DFT code, 9 runs (105 to 106 atoms): 108 to 741 s each on 8 vCPUs (AMD EPYC, AMD EPYC 9755).", "saddles from proposed paths, in r²SCAN at the searches' cutoff, in our DFT code (106 atoms): 140 s on one H100.", "single points in r²SCAN, then r²SCAN+rVV10, then PBEsol, with the search for lower states, in our DFT code, 5 runs (106 atoms): 127 to 170 s each on 8 vCPUs (AMD EPYC, AMD EPYC 9755).", "single points in HSE06, then DD-PBE0, with the search for lower states, in our DFT code, 2 runs (106 atoms): 20 to 24 s each on one H100.", "single point with r²SCAN, then the RPA, in our DFT code, 2 runs (106 atoms): 46 to 52 s each on one H100.", "single points in HSE06, then DD-PBE0, with the search for lower states, in our DFT code, 3 runs (106 atoms): 14 to 18 s each on one H200."]}